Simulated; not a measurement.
{"formula": "Zr2NiIr", "space_group": "Amm2", "property": "orbital make-up of the electronic states", "method": {"name": "r²SCAN, with Löwdin's projections of the states", "program": "our DFT code", "known_error": "In our tests on 61 crystals, our DFT code and VASP agreed within 0.05 eV on a centre and 1 point on a share nine times in ten, but another choice of orbitals often changes a share by 10 to 60% of itself, and typically moves a centre by 0.1 eV, or by 0.3 for an early metal's d and 0.7 for a metal's p."}, "notes": ["Our DFT code projects the states on free atoms' orbitals, made orthogonal by Löwdin's method, and our own script averages over energy, so counts and shares are approximate.", "A shell's centre is the mean energy of the middle 80% of its filled states, over all its element's atoms, and its marks are the means around their 10% and 90% points. Its count includes its share of the bonds, so a formally empty shell has one too.", "Energies are from the Fermi level, and states are counted down to −12 eV, or −17 for Zr 4d. A shell may have gaps between its marks, so its centre is a mean and needn't be a level. Weight in a distant band can pull a mark far out, and the centre too.", "Densities of states are of both spins, and are converged to about 5%, except beside narrow peaks and in dips. Those at the Fermi level are averaged over about 0.1 eV, so beside a steep edge they take in its tail.", "The rest of the states lies in shells that aren't named, such as most elements' outer s, or in no orbital, as between the atoms. Most metals' empty p shells aren't projected on, so their neighbours' counts and shares take in part of that weight.", "These states are calculated without spin–orbit coupling, which would split Ir 5d."], "caution": "The crystal's structure or ground state is in some doubt; see the notes after the results.", "values": {"filled_shells": {"Zr 4d": {"electrons_per_atom": 3.0, "centre_eV": -2.45, "lower_mark_eV": -4.6, "upper_mark_eV": -0.3}, "Ni 3d": {"electrons_per_atom": 8.8, "centre_eV": -2.0, "lower_mark_eV": -3.3, "upper_mark_eV": -1.2}, "Ir 5d": {"electrons_per_atom": 8.0, "centre_eV": -3.21, "lower_mark_eV": -4.5, "upper_mark_eV": -1.4}}, "states_at_the_fermi_level_per_eV_per_atom": 0.77, "mean_states_per_eV_per_atom_in_ranges_from_the_fermi_level": {"−1.5 to 0 eV": 0.81, "−0.3 to 0 eV": 0.88, "0 to 0.3 eV": 0.59, "0 to 1.5 eV": 0.71}, "shares_at_the_fermi_level_percent": {"Zr 4d": 60, "Ni 3d": 11, "Ir 5d": 9, "the rest": 20}, "states_at_the_fermi_level_per_eV_per_atom_of_its_element": {"Zr 4d": 0.92, "Ni 3d": 0.33, "Ir 5d": 0.28}}, "structure": {"cell": {"a": 4.188, "b": 3.332, "c": 10.085}, "sites": [["Zr", "2a", 0, 0, 0], ["Zr", "2b", 0.5, 0, 0.282], ["Ni", "2a", 0, 0, 0.7308], ["Ir", "2b", 0.5, 0, 0.5555]], "relaxed_in": "r²SCAN", "starting_structure": "a calculated one from the Alexandria database"}, "ground_state": {"method": "r²SCAN", "program": "our DFT code", "energy_above_hull_meV_per_atom": 16, "magnetic_order": "none"}, "notes_on_the_results": {"notes": ["Within 1.5 eV of the Fermi level the density of states, per eV and atom and averaged over about 0.1 eV, is highest (2.47) at the lower end of that range. Within 1.5 eV of the Fermi level it is lowest (0.42) at −0.95 eV.", "The remaining notes are on the crystal's structure and ground state.", "The crystal lies 16 meV per atom above another structure of this formula, one built by analogy with a form of NiIrGe₂, in space group Pmn2_1."]}, "run_times": {"this_property": ["Our DFT code, r²SCAN single point with density of states (4 atoms, 1,089 k-points, 7,056-point k-mesh for the density of states): 66 s on 16 vCPUs (Intel Xeon)."]}}